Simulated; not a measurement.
{"formula": "SnVSbO6", "space_group": "P4_2nm", "property": "band gap and magnetic moments under pressure", "method": {"name": "r²SCAN+U (U = 1 eV on V), from cells of slightly less and more volume with the shape and atoms relaxed, at 0 K", "program": "dft", "known_error": "In our tests of r²SCAN on nine mostly stiff crystals without moments, the gap's dE/d ln V was on average 1.0 eV from the measured one and its dE/dP 7 meV per GPa, though a soft crystal's error per GPa can be many times that, and those tests say nothing of a magnet's slopes."}, "notes": ["The slopes leave out spin–orbit coupling, which can change them.", "The remaining notes are on the crystal's structure and ground state.", "In our tests on oxides, the gap in r²SCAN with a U missed measured ones by 0.5 eV on average, and was about as often too wide as too narrow.", "r²SCAN+U can choose the wrong magnetic order, or give one to a crystal that really has none."], "values": {"gap_slope_with_pressure_meV_per_GPa": 21.2, "gap_slope_with_log_volume_eV": -4.53, "least_direct_gap_slope_with_log_volume_eV": -4.53, "log_moment_slope_with_log_volume": 0.14, "hydrostatic_bulk_modulus_GPa": 214}, "structure": {"cell": {"a": 4.664, "c": 9.41}, "sites": [["Sn", "2a", 0, 0, 0], ["V", "2a", 0, 0, 0.3321], ["Sb", "2a", 0, 0, 0.6656], ["O", "4c", 0.1899, 0.1899, 0.5017], ["O", "4c", 0.1969, 0.1969, 0.8279], ["O", "4c", 0.1989, 0.1989, 0.1678]], "relaxed_in": "r²SCAN+U (U = 1 eV on V)", "starting_structure": "a guess, made by putting other elements into another crystal's structure, and relaxing or resizing it with learned potentials"}, "ground_state": {"method": "r²SCAN+U", "program": "dft", "energy_above_hull_meV_per_atom": 0, "band_gap_eV": 1.34, "band_gap_with_spin_orbit_eV": 1.35, "magnetic_order": "antiferromagnetic"}, "notes_on_the_results": {"notes": ["With 2% less and more volume (steps of 0.02 in ln V), and the shape and atoms relaxed, in the same magnetic order, the pressure changes by +4.48 and −4.06 GPa, which is a bulk modulus of 214 GPa. Each 1% of volume changes a by 0.39% and c by 0.21%.", "The r²SCAN+U gap changes by +93 meV when squeezed and by −89 meV when stretched, so dE/d ln V is −4.53 eV and dE/dP is 21.2 meV per GPa.", "The least direct gap changes by +93 meV when squeezed and by −89 meV when stretched, so its dE/d ln V is −4.53 eV and its dE/dP is 21.2 meV per GPa.", "The integral of the spin density's size, which is 0.23 μB per atom, changes by −0.27% when squeezed and by +0.28% when stretched, so d ln m/d ln V is 0.14."]}, "run_times": {"this_property": ["r²SCAN+U relaxation in a fixed cell, 7 runs (36 atoms, 90 k-points, spin-polarised): from 97 s (2 steps) to 3.4 min (4 steps) on 16 vCPUs (AMD EPYC), summing to 18 min.", "r²SCAN+U single point with band energies, 3 runs (36 atoms, 90 k-points, spin-polarised): from 83 s (bands at 47 k-points) to 1.9 min (bands at 81 k-points) on 16 vCPUs (AMD EPYC), summing to 4.8 min.", "Together these used 6.0 vCPU-hours."]}}